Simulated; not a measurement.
{"formula": "Mg14FeVO16", "space_group": "P4/mmm", "property": "orbital make-up of the electronic states", "method": {"name": "r²SCAN+U (U = 2.5 eV on Fe and 1 eV on V), with Löwdin's projections of the states", "program": "our DFT code", "known_error": "In our tests on eleven compounds of Cr to Ni, VASP's U, which acts on other orbitals than our DFT code's, gave the d states 1 to 9 points more of the valence edge, in one made the lowest empty state another band's, and moved the d states' centre up by up to 0.4 eV and the anion's p down by up to 0.6 in the five where those were compared, while another choice of orbitals often changes a share by 10 to 60% of itself."}, "notes": ["Our DFT code projects the states on free atoms' orbitals, made orthogonal by Löwdin's method, and our own script averages over energy, so counts and shares are approximate.", "A shell's centre is the mean energy of the middle 80% of its filled states, over all its element's atoms, and its marks are the means around their 10% and 90% points. Its count includes its share of the bonds, so a formally empty shell has one too.", "What a shell has below the lowest energy that is counted, as in the 2s bands of N, O and F, is left out, so its count can be short.", "Energies are from the valence-band top, and states are counted down to −12 eV. A shell may have gaps between its marks, so its centre is a mean and needn't be a level. Weight in a distant band can pull a mark far out, and the centre too.", "The U lowers the filled states of the shell that it acts on and raises the empty ones, so these figures depend on its size.", "The shares of the highest filled and the lowest empty state are means over any states that are degenerate with them. Those within 0.3 eV can differ, since a flatter band nearby can outweigh that state.", "The rest of the states lies in shells that aren't named, such as most elements' outer s, or in no orbital, as between the atoms. Most metals' empty p shells aren't projected on, so their neighbours' counts and shares take in part of that weight.", "The remaining notes are on the crystal's structure and ground state.", "In our tests on oxides, the gap in r²SCAN with a U missed measured ones by 0.5 eV on average, and was about as often too wide as too narrow.", "r²SCAN+U can choose the wrong magnetic order, or give one to a crystal that really has none."], "caution": "The crystal's structure or ground state is in some doubt; see the notes after the results.", "structure": {"cell": {"a": 8.462, "c": 4.21}, "sites": [["Mg", "2e", 0, 0.5, 0.5], ["Mg", "4k", 0.2494, 0.2494, 0.5], ["Mg", "4l", 0.2526, 0, 0], ["Mg", "4n", 0.2494, 0.5, 0], ["Fe", "1b", 0, 0, 0.5], ["V", "1d", 0.5, 0.5, 0.5], ["O", "1a", 0, 0, 0], ["O", "1c", 0.5, 0.5, 0], ["O", "2f", 0, 0.5, 0], ["O", "4j", 0.2497, 0.2497, 0], ["O", "4m", 0.2556, 0, 0.5], ["O", "4o", 0.2459, 0.5, 0.5]], "relaxed_in": "r²SCAN+U (U = 2.5 eV on Fe and 1 eV on V)", "starting_structure": "a calculated one from the Materials Project"}, "values": {"filled_shells": {"Fe 3d": {"electrons_per_atom": 6.2, "centre_eV": -4.53, "lower_mark_eV": -7.3, "upper_mark_eV": -1.4}, "V 3d": {"electrons_per_atom": 3.6, "centre_eV": -1.09, "lower_mark_eV": -5.9, "upper_mark_eV": 0.0}, "O 2p": {"electrons_per_atom": 5.5, "centre_eV": -5.01, "lower_mark_eV": -7.0, "upper_mark_eV": -3.7}}, "shares_within_0.3_eV_of_the_valence_band_top_percent": {"V 3d": 86, "O 2p": 12, "the rest": 2}, "shares_within_0.3_eV_of_the_conduction_band_bottom_percent": {"Fe 3d": 92, "O 2p": 4, "the rest": 4}, "shares_of_the_highest_filled_state_percent": {"V 3d": 86, "O 2p": 12, "the rest": 2}, "shares_of_the_lowest_empty_state_percent": {"Fe 3d": 92, "O 2p": 4, "the rest": 3}}, "ground_state": {"method": "r²SCAN+U", "program": "our DFT code", "energy_above_hull_meV_per_atom": 30, "magnetic_order": "antiferromagnetic"}, "notes_on_the_results": {"notes": ["The remaining notes are on the crystal's structure and ground state.", "The lowest calculated mixture of competing phases rests on the fitted energy of Fe, with which that metal's compounds are usually off by 0.1 eV for each of its atoms, and seldom by over 0.3. Alloys and other metal-rich compounds of Fe are left out in r²SCAN+U, and one of them might lower the mixture.", "The electrons with a U may settle in several states, and this is the lowest that a search found in this cell."]}, "run_times": {"this_property": ["Our DFT code, r²SCAN+U single point with density of states (64 atoms, 3×3×3 k-mesh, 7×7×7 k-mesh for the density of states, spin-polarised): 4.1 min on 16 vCPUs (Intel Xeon)."]}}